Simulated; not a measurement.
{"formula": "BaMgAu4Zn2", "space_group": "R-3m", "property": "optical response and colour of a metal", "method": {"name": "r²SCAN", "program": "dft", "known_error": "In our tests on 21 metals, its reflectance near 633 nm missed the measured one by 4 percentage points in the median, but by 19 to 28 in copper, TiN and AuAl₂, and in an earlier test by 38 in VN."}, "notes": ["The spectrum is that of independent particles, without local fields or spin–orbit coupling. The free electrons' damping isn't calculated, but taken as 0.1 eV. The transitions between bands are smeared by 0.1 eV, and their lifetimes, which would smooth peaks and dips, are left out.", "A reflectance is a flat surface's at normal incidence, and the colour is that of its mirror reflection in daylight. They and ε are means over polarisations. The film is free-standing and has that mean ε, and the sunlight is AM1.5G. The sphere is far smaller than the wavelength, and a value for a range is a mean over photon energy. The dip is the lowest clear local minimum from 390 to 750 nm, and its place is only rough.", "r²SCAN puts the filled d bands of Au too high, so any transitions from them begin too low, in a true metal by some tenths of an eV.", "The lowest plasmon is taken as the first energy at which ε₁ rises through zero with an ε₂ under 2, or under 5 if that zero is sharp."], "structure": {"cell": {"a": 4.498, "c": 28.829}, "sites": [["Ba", "3a", 0, 0, 0], ["Mg", "3b", 0, 0, 0.5], ["Au", "6c", 0, 0, 0.128], ["Au", "6c", 0, 0, 0.4075], ["Zn", "6c", 0, 0, 0.2321]], "relaxed_in": "r²SCAN", "starting_structure": "a calculated one from the Alexandria database"}, "values": {"unscreened_plasma_energy_of_free_electrons_eV": 5.18, "least_unscreened_plasma_energy_over_polarisations_eV": 3.1, "polarisation_of_plasmon_and_onset": "across c", "lowest_plasmon_eV": null, "interband_onset_eV": null, "reflectance_percent": {"450 nm": 65, "550 nm": 66, "633 nm": 77, "650 nm": 77}, "permittivity_at_633_nm": {"ε1": -16, "ε2": 13}, "dip_in_reflectance": {"wavelength_nm": 500, "reflectance_percent": 55}, "interband_ε2": {"0.5 eV": 65, "0.75 eV": 52, "1 eV": 53, "1.25 eV": 36, "1.5 eV": 28, "2 eV": 11, "3 eV": 6.9, "5 eV": 4.3}, "plasmonic_quality_−ε1/ε2_at_633_nm": 1.2, "colour_CIELAB": {"L*": 85, "a*": 10, "b*": 2, "C*": 10}, "sunlight_absorbed_by_an_opaque_piece_percent": 27, "daylight_through_a_10_nm_film_percent": 35, "width_of_hyperbolic_range_eV": 0.0, "absorption_of_a_small_sphere_in_water_um2_per_um3": {"400 to 700 nm": 17, "700 to 1350 nm": 2.8}, "mean_interband_ε2_from_800_to_2500_nm": 46}, "ground_state": {"method": "r²SCAN", "program": "dft", "energy_above_hull_meV_per_atom": 110, "magnetic_order": "none"}, "notes_on_the_results": {"notes": ["The free electrons' plasma energy is 5.18 eV (6.0 across c and 3.1 along c). The plasmon is given for light polarised across c, where the crystal conducts best. That polarisation's ε₁ first rises through zero at 7.26 eV, but with an ε₂ of 2.0 that is too damped to count as a plasmon. With such a loss a zero counts only if its width is under a fifth of its energy, and this one's width is 3.71 eV. That polarisation has no plasmon up to 21 eV.", "Up to 8 eV, the mean ε₂ of the transitions between bands has local peaks of 16 at 2.7 eV and 4.4 at 5.1 eV. For light polarised across c, the ε₂ of the transitions between bands is already over 1 at 0.3 eV, the lowest energy that is looked at, so no onset is given.", "At 633 nm, by axis, ε is −18 + 9.7i across c and −11 + 19i along c. Depending on the polarisation, it reflects 82% across c and 67% along c, a contrast of 15 points.", "Between 0.5 and 5 eV, a small sphere of it in water absorbs with its most prominent peak at 3.76 eV, where its cross-section for each volume is 124 μm² per μm³ and ε is −2.8 + 3.1i for the polarisation that absorbs most. The sphere's plasmon needs ε₁ near −3.5 and a small ε₂.", "From 0.49 eV to 1.33 eV, ε₁ is negative for one polarisation and positive for another, and that is the widest of several such stretches. But to count as hyperbolic it has to be larger in size than ε₂ in both, and no such range is 0.05 eV wide. Within that stretch it comes nearest at 0.80 eV, where ε is −47 + 68i across c and 23 + 35i along c."]}, "run_times": {"this_property": ["r²SCAN single point with independent-particle optics (8 atoms, 432 k-points, 116 bands, k·p interpolation between the k-points): 2.4 min on 4 vCPUs (Intel Xeon)."]}}